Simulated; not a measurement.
{"formula": "La4PdSe3", "space_group": "P2/c", "property": "orbital make-up of the electronic states", "method": {"name": "r²SCAN+rVV10, with Löwdin's projections of the states", "program": "our DFT code", "known_error": "In our tests on 61 crystals, our DFT code and VASP agreed within 0.05 eV on a centre and 1 point on a share nine times in ten, but another choice of orbitals often changes a share by 10 to 60% of itself, and typically moves a centre by 0.1 eV, or by 0.3 for an early metal's d and 0.7 for a metal's p."}, "notes": ["Our DFT code projects the states on free atoms' orbitals, made orthogonal by Löwdin's method, and our own script averages over energy, so counts and shares are approximate.", "A shell's centre is the mean energy of the middle 80% of its filled states, over all its element's atoms, and its marks are the means around their 10% and 90% points. Its count includes its share of the bonds, so a formally empty shell has one too.", "Energies are from the Fermi level, and states are counted down to −12 eV, or −17 for La 5d and Se 4p. A shell may have gaps between its marks, so its centre is a mean and needn't be a level. Weight in a distant band can pull a mark far out, and the centre too.", "Densities of states are of both spins, and are converged to about 5%, except beside narrow peaks and in dips. Those at the Fermi level are averaged over about 0.1 eV, so beside a steep edge they take in its tail.", "The rest of the states lies in shells that aren't named, such as most elements' outer s, or in no orbital, as between the atoms. Most metals' empty p shells aren't projected on, so their neighbours' counts and shares take in part of that weight.", "The d shell of La is wide enough to take in part of the neighbours' states, so its weight in the filled states and at the Fermi level can be too high.", "The f shell of La is empty in the free atom, so its count is mixed in from other states, and its weight in the filled states and at the Fermi level depends much on the projection.", "These states are calculated without spin–orbit coupling, which would split Se 4p."], "structure": {"cell": {"a": 7.524, "b": 8.616, "c": 7.369, "beta": 109.08}, "sites": [["La", "4g", 0.2436, 0.1223, 0.0044], ["La", "4g", 0.2478, 0.3724, 0.4991], ["Pd", "2e", 0, 0.1245, 0.25], ["Se", "2e", 0, 0.6244, 0.25], ["Se", "2f", 0.5, 0.3783, 0.25], ["Se", "2f", 0.5, 0.873, 0.25]], "relaxed_in": "r²SCAN+rVV10", "starting_structure": "a calculated one from the Alexandria database"}, "values": {"filled_shells": {"La 5d": {"electrons_per_atom": 2.1, "centre_eV": -2.74, "lower_mark_eV": null, "upper_mark_eV": -0.2}, "La 4f": {"electrons_per_atom": 0.2, "centre_eV": -2.63, "lower_mark_eV": -4.4, "upper_mark_eV": -0.2}, "Pd 4d": {"electrons_per_atom": 9.2, "centre_eV": -3.46, "lower_mark_eV": -4.0, "upper_mark_eV": -3.2}, "Se 4p": {"electrons_per_atom": 4.4, "centre_eV": -4.24, "lower_mark_eV": -5.0, "upper_mark_eV": -3.4}}, "states_at_the_fermi_level_per_eV_per_atom": 0.52, "mean_states_per_eV_per_atom_in_ranges_from_the_fermi_level": {"−1.5 to 0 eV": 0.33, "−0.3 to 0 eV": 0.63, "0 to 0.3 eV": 0.68, "0 to 1.5 eV": 0.96}, "shares_at_the_fermi_level_percent": {"La 5d": 73, "La 4f": 9, "Se 4p": 4, "Pd 4d": 2, "the rest": 13}, "states_at_the_fermi_level_per_eV_per_atom_of_its_element": {"La 5d": 0.76, "La 4f": 0.092, "Pd 4d": 0.082, "Se 4p": 0.054}}, "ground_state": {"method": "r²SCAN+rVV10", "program": "our DFT code", "energy_above_hull_meV_per_atom": 45, "magnetic_order": "none"}, "notes_on_the_results": {"notes": ["Part of La 5d lies far down, among the s bands, which pull its lower mark down to −7.4 eV, so that isn't given as a value.", "Within 1.5 eV of the Fermi level the density of states, per eV and atom and averaged over about 0.1 eV, is highest (2.17) at the upper end of that range. Unaveraged, it is under 0.002, as in a gap or a very light band, from about −1.83 to −0.88 eV."]}, "run_times": {"this_property": ["Our DFT code, r²SCAN+rVV10 single point with density of states (16 atoms, 100 k-points, 800-point k-mesh for the density of states): 2.5 min on 16 vCPUs (Intel Xeon)."]}}